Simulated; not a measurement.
{"formula": "Ba3MnNpS6", "space_group": "R-3c", "property": "altermagnetism and spin splitting", "method": {"name": "r²SCAN+rVV10", "program": "dft", "known_error": "Its classing of a given order agreed with a second analysis for all 137 antiferromagnets in our tests, so it is as sure as the calculated order and structure."}, "notes": ["The values leave out spin–orbit coupling.", "The remaining notes are on the crystal's structure and ground state.", "A partly filled 5f shell has several states in r²SCAN, and a calculation can end in one that is up to 0.1 eV per atom above the lowest, with another gap and another ranking of the magnetic orders.", "The moments on neptunium are the spins alone, without the orbital moment, which opposes the spin and is usually as large or larger. The real moments on neptunium, and their order, may be quite different, or they may vanish.", "r²SCAN puts the filled 5f levels of neptunium too high and the empty ones too low, so the real gap may be much wider than r²SCAN's.", "r²SCAN+rVV10 can choose the wrong magnetic order, or give one to a crystal that really has none."], "caution": "The crystal's structure or ground state is in some doubt; see the notes after the results.", "structure": {"cell": {"a": 12.047, "c": 13.569}, "sites": [["Ba", "18e", 0.3811, 0, 0.25], ["Mn", "6b", 0, 0, 0], ["Np", "6a", 0, 0, 0.25], ["S", "36f", 0.0283, 0.1816, 0.3823]], "relaxed_in": "r²SCAN+rVV10", "starting_structure": "a guess, made by putting other elements into another crystal's structure, and relaxing or resizing it with learned potentials"}, "values": {"is_altermagnet": false, "largest_spin_moment_within_a_sphere_μB": 4.28, "best_other_order_less_best_altermagnet_meV_per_magnetic_atom": -4.0}, "ground_state": {"method": "r²SCAN+rVV10", "program": "dft", "energy_above_hull_meV_per_atom": 0, "magnetic_order": "antiferromagnetic"}, "notes_on_the_results": {"notes": ["In the calculated order, spins are parallel out to 6.78 Å, and opposed in 2/3 of the Mn–Np pairs at 7.05 Å and in 2/3 of the Mn–Mn pairs at 7.31 Å. The real crystal's pattern can be another.", "It isn't an altermagnet, since a translation takes one spin's atoms to the other's, which makes the two spins' bands the same at every k-point. Of the orders that were searched, the best altermagnet lies 4 meV per Mn or Np atom higher. That compares the best order of each sort on the structure and k-points of the search's rougher runs, and so leaves out what each gains by relaxing.", "The remaining notes are on the crystal's structure and ground state.", "The ground state's band edges weren't searched for again with spin–orbit coupling, so its gap with that may be too wide."]}}